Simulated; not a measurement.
{"title": "The resistivity that dilute H adds to Ru", "method": "Plane-wave PAW DFT in our DFT code, at 570 eV with a Fermi–Dirac smearing of 0.1 eV. In a small cell of 72 sites, r²SCAN relaxed each defect from one or more shaken starts with no symmetry, and the lowest end was searched for lower electronic and magnetic states in each functional but LAK, which is run without spin, and only where r²SCAN finds no moment. A moment that gains under 0.01 eV is dropped. That form, and up to two within 0.2 eV of it, were then relaxed with their symmetry held in a large cell of 216 sites at the crystal's own lattice, which chose between them. The resistivity is that of a lone defect in the infinite metal, to all orders in the large cell's self-consistent potential (on 3×3×3 k-points), and is averaged over its equivalent sites and orientations. One at.% is one defect for each 100 of the crystal's atoms. At the Ru site, a separate search in that small cell began with the guest in holes beside the empty site. A few of its lowest new ends were further starts, and were ranked in the large cell too. One is taken if it's lower by about 0.02 eV or more. PBEsol, RPBE and LAK take the same structure, scaled to their own volume of the crystal. It's the cold, dilute limit, with no phonons, clusters or Kondo effect, and with no spin–orbit coupling unless that is named.", "our tests": "In our r²SCAN tests on about ten symmetric defects in six good metals, a denser mesh or a smearing of 0.04 eV changed the resistivity by at most 2%, and a cell of half the size by at most 4% (or 5% for one very weak scatterer). On 28 impurities' places, about twice as many fresh starts of the same kinds found nothing lower by more than about 0.01 eV, but other kinds of start often did. The functionals' spread is no bound on the error. Every guest between the sites also had a separate search, which began with it in a host atom's place. That found a lower form for about one in twelve, all in compounds, and their records give that form or tell of it. About half of all the guests between the sites also had a wider search in VASP, which led to a form lower than ours for about 4% of them, so some of the rest probably have one too. Where H, B, C, N, O, F, P, S, Cl or Ar stands for a host atom, it was also searched from farther off that site. That found a lower form or pair at about one site in five, as their records say. Other guests had that search only in a few roomy hosts. About 600 of the searched sites also had a wider search in VASP, which led to a still lower form or pair at about 4% of them, so some of the rest probably have one too.", "lab check": "This method passed its lab check on elemental metals. The main method differed from the measured residual resistivities of 67 solutes and vacancies, in 12 elemental metals, by 30% on average, where our limit for passing is 35%. The 6 vacancies were off by a factor of 1.6 on average (5 too high), and the 12 solutes in cobalt by a factor of 1.6 on average (11 too low). The worst was a magnetic solute, too low by a factor of 4.9 in r²SCAN, but within a quarter in three other functionals. The main method differed from 6 less certain values, among them Ru's only two, by a factor of 2.3 on average. We found no measurement for Rh, Ir or a compound.", "host": {"formula": "Ru", "structure": "hcp", "space group": "P6_3/mmc (194)", "a, b and c in r²SCAN, Å": [2.705, 2.705, 4.264]}, "defects": [{"defect": "H between the sites", "the added resistivity in the dilute limit, in µΩ·cm per at.%, as a mean over directions": {"r²SCAN": 0.306, "PBEsol": 0.299, "RPBE": 0.308, "LAK": 0.329}, "the methods' range, as % of their mean": 10, "that resistivity along each axis, in r²SCAN": {"a": 0.335, "c": 0.25}, "that resistivity from the small cell, in r²SCAN": {"relaxed": 0.311}, "the relaxed defect, in r²SCAN": {"nearest atoms' distances from it, Å (and those of their sites in the perfect crystal)": ["6 Ru at 1.93 (1.89)"], "largest move of a host atom, Å": 0.04, "swelling of the crystal at a fixed number of sites, Å³, from the stress": 2.3, "Bader charge, e": -0.23}, "search": {"starts": 4, "of which ended in this form": 3, "next lowest ends, in r²SCAN": [{"eV higher, in the small cell": 0.47, "nearest atoms": {"Ru": 4}, "shortest distance, Å": 1.74}]}}, {"defect": "H bound to a vacancy on the Ru site", "the added resistivity in the dilute limit, in µΩ·cm per at.%, as a mean over directions": {"r²SCAN": 7.07, "PBEsol": 7.07, "RPBE": 7.14, "LAK": 7.25}, "the methods' range, as % of their mean": 3, "that resistivity along each axis, in r²SCAN": {"a": 7.51, "c": 6.19}, "that resistivity from the small cell, in r²SCAN": {"relaxed": 7.05, "with the host's atoms left on their sites": 6.89}, "the relaxed defect, in r²SCAN": {"nearest atoms' distances from it, Å (and those of their sites in the perfect crystal)": ["2 Ru at 1.93 (1.93)", "2 Ru at 1.97 (1.97)", "1 Ru at 2.39 (2.38)"], "largest move of a host atom, Å": 0.04, "distance from the site's middle, Å": 1.4, "swelling of the crystal at a fixed number of sites, Å³, from the stress": -3.0, "Bader charge, e": -0.18}, "search": {"starts": 6, "of which ended in this form": 2, "next lowest ends, in r²SCAN": [{"eV higher, in the large cell": 0.0, "nearest atoms": {"Ru": 3}, "shortest distance, Å": 1.84}, {"eV higher, in the large cell": 0.04, "nearest atoms": {"Ru": 3}, "shortest distance, Å": 1.85}]}, "doubts": ["Some of these results are doubtful; see the notes after them."], "notes_on_the_results": {"doubts": ["Another form lies within 0.04 eV, and may be the real one."]}}], "where it sits": {"about": "Each place's energy over the lowest one's, in eV, with any host atom that it replaces returned to the crystal. Vibrations are left out, and this doesn't say how much dissolves.", "between the sites": {"r²SCAN": 0.0, "PBEsol": 0.0, "RPBE": 0.0}, "bound to a vacancy on the Ru site": {"r²SCAN": 2.29, "PBEsol": 2.5, "RPBE": 2.18}}, "series": ["The resistivity of H between the sites in conductors for wiring", "The resistivity of foreign atoms between the sites of Ru", "The resistivity of H in place of an atom in conductors for wiring", "The resistivity of foreign atoms on the Ru site of Ru"], "structures, in r²SCAN": {"crystal": {"primitive vectors, Å": [[2.7045, 0.0, 0.0], [-1.3523, 2.3422, 0.0], [0.0, 0.0, 4.2635]], "atoms, Å": ["Ru 0 1.5615 1.0659", "Ru 1.3523 0.7807 3.1976"], "supercell, in primitive vectors": [[3, -3, 0], [-3, -6, 0], [0, 0, -4]]}, "H between the sites": {"place in the crystal, Å": [0.0, 0.0, 0.0], "nearest atoms, from there": ["H 0 0 0", "Ru 1.381 -0.798 1.089", "Ru 1.381 0.798 -1.089", "Ru 0 1.595 1.089", "Ru 0 -1.595 -1.089", "Ru -1.381 -0.798 1.089", "Ru -1.381 0.798 -1.089", "Ru 2.713 1.567 1.07", "Ru 0 -3.133 1.07", "Ru 0 3.133 -1.07", "Ru 2.713 -1.567 -1.07", "Ru -2.713 -1.567 -1.07", "Ru -2.713 1.567 1.07", "Ru 1.357 -0.783 -3.204", "Ru 0 1.567 -3.204", "Ru 1.357 0.783 3.204", "Ru -1.357 -0.783 -3.204", "Ru 0 -1.567 3.204", "Ru -1.357 0.783 3.204"]}, "H bound to a vacancy on the Ru site": {"place in the crystal, Å": [0.0, 1.561, 1.066], "nearest atoms, from there": ["H 1.027 0.593 -0.752", "Ru -1.319 -0.761 2.123", "Ru -0.011 1.535 -2.132", "Ru -0.006 1.53 2.135", "Ru 1.323 -0.777 -2.132", "Ru 1.322 -0.77 2.135", "Ru -1.335 -0.771 -2.131", "Ru -1.346 -2.329 0.001", "Ru -2.689 -0.001 0.001", "Ru 2.699 -0.004 0.011", "Ru 1.346 2.34 0.011", "Ru -1.357 2.341 0.004", "Ru 1.349 -2.346 0.004", "Ru -0.001 -3.116 -2.121", "Ru -2.699 1.557 -2.121", "Ru -0.001 -3.116 2.122", "Ru -2.699 1.558 2.122", "Ru 2.702 1.56 2.127", "Ru 2.716 1.568 -2.137", "Ru -0.004 -0.002 -4.254", "Ru 0 0 4.257"]}}, "run_times": ["r²SCAN relaxation of the perfect crystal in our DFT code (2 atoms): 9 s on 8 vCPUs (AMD EPYC).", "r²SCAN relaxations from several starts, without symmetry, in our DFT code, 3 runs (72 to 73 atoms): 693 to 2,601 s each on 16 vCPUs (AMD EPYC).", "r²SCAN search for lower electronic states in our DFT code, 2 runs (72 to 73 atoms): 841 to 1,612 s each on 16 vCPUs (AMD EPYC).", "PBEsol stresses of the perfect crystal, for its volume, in our DFT code (2 atoms): 14 s on 8 vCPUs (AMD EPYC).", "PBEsol search for lower electronic states in our DFT code, 2 runs (72 to 73 atoms): 156 to 897 s each on 16 vCPUs (AMD EPYC).", "RPBE stresses of the perfect crystal, for its volume, in our DFT code (2 atoms): 15 s on 8 vCPUs (AMD EPYC).", "RPBE search for lower electronic states in our DFT code, 2 runs (72 to 73 atoms): 148 to 400 s each on 16 vCPUs (AMD EPYC).", "r²SCAN relaxation in our DFT code, 2 runs (216 to 217 atoms): 213 to 382 s each on 16 vCPUs (AMD EPYC).", "r²SCAN residual resistivity in our DFT code, 5 runs (72 to 217 atoms): 78 to 1,227 s each on 16 vCPUs (AMD EPYC).", "PBEsol residual resistivity in our DFT code, 2 runs (216 to 217 atoms): 332 to 863 s each on 16 vCPUs (AMD EPYC).", "RPBE residual resistivity in our DFT code, 2 runs (216 to 217 atoms): 348 to 908 s each on 16 vCPUs (AMD EPYC).", "LAK stresses of the perfect crystal, for its volume, in our DFT code (2 atoms): 19 s on 8 vCPUs (AMD EPYC).", "LAK residual resistivity in our DFT code (217 atoms): 428 s on 16 vCPUs (AMD EPYC).", "r²SCAN single point on the perfect supercell in our DFT code, 2 runs (72 to 216 atoms): 18 to 37 s each on 16 vCPUs (AMD EPYC).", "PBEsol single point on the perfect supercell in our DFT code (216 atoms): 38 s on 16 vCPUs (AMD EPYC).", "RPBE single point on the perfect supercell in our DFT code (216 atoms): 33 s on 16 vCPUs (AMD EPYC).", "r²SCAN stresses of the perfect crystal, for its volume, in our DFT code (2 atoms): 17 s on 8 vCPUs (AMD EPYC).", "r²SCAN relaxation in our DFT code, in which at least one calculation stopped for want of memory, 2 runs: 219 to 291 s each on 16 vCPUs (AMD EPYC).", "r²SCAN relaxation in our DFT code, 2 runs (216 atoms): 27 to 32 s each on one H200.", "LAK residual resistivity in our DFT code, in which at least one calculation stopped for want of memory: 404 s on 16 vCPUs (AMD EPYC).", "LAK residual resistivity in our DFT code (216 atoms): 35 s on one H200."]}